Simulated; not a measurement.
{"formula": "Ag3Al4", "space_group": "R-3m", "property": "orbital make-up of the electronic states", "method": {"name": "r²SCAN, with Löwdin's projections of the states", "program": "our DFT code", "known_error": "In our tests on 61 crystals, our DFT code and VASP agreed within 0.05 eV on a centre and 1 point on a share nine times in ten, but another choice of orbitals often changes a share by 10 to 60% of itself, and typically moves a centre by 0.1 eV, or by 0.3 for an early metal's d and 0.7 for a metal's p."}, "notes": ["Our DFT code projects the states on free atoms' orbitals, made orthogonal by Löwdin's method, and our own script averages over energy, so counts and shares are approximate.", "A shell's centre is the mean energy of the middle 80% of its filled states, over all its element's atoms, and its marks are the means around their 10% and 90% points. Its count includes its share of the bonds, so a formally empty shell has one too.", "Energies are from the Fermi level, and states are counted down to −12 eV, or −17 for Al 3p. A shell may have gaps between its marks, so its centre is a mean and needn't be a level. Weight in a distant band can pull a mark far out, and the centre too.", "Densities of states are of both spins, and are converged to about 5%, except beside narrow peaks and in dips. Those at the Fermi level are averaged over about 0.1 eV, so beside a steep edge they take in its tail."], "caution": "Some of these results are doubtful; see the notes after them.", "structure": {"cell": {"a": 2.934, "c": 46.369}, "sites": [["Ag", "3a", 0, 0, 0], ["Ag", "6c", 0, 0, 0.1411], ["Al", "6c", 0, 0, 0.2862], ["Al", "6c", 0, 0, 0.4282]], "relaxed_in": "r²SCAN", "starting_structure": "a calculated one from the Alexandria database"}, "values": {"filled_shells": {"Ag 4d": {"electrons_per_atom": 9.8, "centre_eV": -5.44, "lower_mark_eV": -6.8, "upper_mark_eV": -4.0}, "Al 3p": {"electrons_per_atom": 2.2, "centre_eV": -4.23, "lower_mark_eV": -8.4, "upper_mark_eV": -0.7}}, "states_at_the_fermi_level_per_eV_per_atom": 0.29, "mean_states_per_eV_per_atom_in_ranges_from_the_fermi_level": {"−1.5 to 0 eV": 0.32, "−0.3 to 0 eV": 0.29, "0 to 0.3 eV": 0.29, "0 to 1.5 eV": 0.29}, "shares_at_the_fermi_level_percent": {"Al 3p": 53, "Ag 4d": 7, "the rest": 40}, "states_at_the_fermi_level_per_eV_per_atom_of_its_element": {"Ag 4d": 0.048, "Al 3p": 0.27}}, "ground_state": {"method": "r²SCAN", "program": "our DFT code", "energy_above_hull_meV_per_atom": 14, "magnetic_order": "none"}, "notes_on_the_results": {"notes": ["Within 1.5 eV of the Fermi level the density of states, per eV and atom and averaged over about 0.1 eV, is highest (0.38) at +1.45 eV. Within 1.5 eV of the Fermi level it is lowest (0.25) at +0.95 eV.", "The rest of the states lies in shells that aren't named, such as most elements' outer s, or in no orbital, as between the atoms. At the Fermi level it is so large that the named shells are a poor description. Most metals' empty p shells aren't projected on, so their neighbours' counts and shares take in part of that weight."]}, "run_times": {"this_property": ["Our DFT code, r²SCAN single point with density of states (7 atoms, 14×14×14 k-mesh, 26×26×26 k-mesh for the density of states): 34 s on 16 vCPUs (AMD EPYC)."]}}